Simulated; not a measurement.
{"series": "Responses to fields and strains: Fluorite oxides with 4 Al on cation sites and 4 F on anion sites, in a cell of 32 formula units, stress-free", "what_changes": "the host", "about": "These values are gathered from the members' own records, and the series may have further members that aren't given here. A pair of members is compared in the methods that have both. The methods disagree on it if two put it in opposite orders, each by more than any stated margin, and it's otherwise too close to tell if one is within that margin. Signs are counted likewise. A percentage is null where the mean size is within the margin. Agreement between methods doesn't show that they're right.", "quantities": [{"quantity": "the polar phase's mean static permittivity", "methods_and_checks": ["DFT, for one domain at 0 K, from structures that the learned potential PET-MAD proposed. Each functional has its own relaxations. Against measurements, the static permittivity of stress-free cells in r²SCAN+rVV10 had errors of −31 to +145% (8 values) in HfO2 and its alloys and −11 to +27% (6 values) in ZrO2 and its alloys."], "members": [{"member": "Hf0.5Zr0.5O2", "note": "Its own record lists a doubt. Of two searches for the stress-free polar phase, before any neutral vacancy was added, the less distorted cell was kept, which lay 17% of the way to another phase or variant. The other, at 40%, was 10 meV per formula unit lower in r²SCAN+rVV10.", "r²SCAN+rVV10": 24.3, "r²SCAN": 25.7, "PBEsol": 25.5, "LDA": 23.9, "HSE06": 25.3}, {"member": "HfO2", "note": "Its own record lists a doubt. Of two searches for the stress-free polar phase, before any neutral vacancy was added, the less distorted cell was kept, which lay 10% of the way to another phase or variant. The other, at 33%, was 12 meV per formula unit lower in r²SCAN+rVV10.", "r²SCAN+rVV10": 21.5, "r²SCAN": 22.5, "PBEsol": 22.5, "LDA": 21.0, "HSE06": 22.3}, {"member": "ZrO2", "note": "In every method the polar cell lies 26 to 39% of the way from the pure phase to the tetragonal phase, so its piezoelectric constants can be far from an undistorted one's. Of two searches for the stress-free polar phase, before any neutral vacancy was added, the less distorted cell was kept, which lay 35% of the way to another phase or variant. The other, at 36%, was 13 meV per formula unit lower in r²SCAN+rVV10. In HSE06 the polar cell would deform if it were wholly free, so its permittivity is only that of a held cell. The polar phase's ions don't respond linearly to fields of ±1 MV/cm in r²SCAN+rVV10, so its linear values may hold only for much smaller ones.", "r²SCAN+rVV10": 31.4, "r²SCAN": 30.4, "PBEsol": 32.0, "LDA": 30.7}]}, {"quantity": "the polar phase's e33, in C/m²", "methods_and_checks": ["DFT, for one domain at 0 K, from structures that the learned potential PET-MAD proposed. Each functional has its own relaxations. Signs are for an axis along the polarisation, as counted from the fluorite structure. This quantity wasn't checked against measurements in HfO2 or ZrO2."], "members": [{"member": "Hf0.5Zr0.5O2", "note": "Its own record lists a doubt. Of two searches for the stress-free polar phase, before any neutral vacancy was added, the less distorted cell was kept, which lay 17% of the way to another phase or variant. The other, at 40%, was 10 meV per formula unit lower in r²SCAN+rVV10.", "r²SCAN+rVV10": -1.72, "r²SCAN": -1.94, "PBEsol": -1.61, "LDA": -1.63, "HSE06": -2.22}, {"member": "HfO2", "note": "Its own record lists a doubt. Of two searches for the stress-free polar phase, before any neutral vacancy was added, the less distorted cell was kept, which lay 10% of the way to another phase or variant. The other, at 33%, was 12 meV per formula unit lower in r²SCAN+rVV10.", "r²SCAN+rVV10": -1.67, "r²SCAN": -1.9, "PBEsol": -1.53, "LDA": -1.41, "HSE06": -2.24}, {"member": "ZrO2", "note": "In every method the polar cell lies 26 to 39% of the way from the pure phase to the tetragonal phase, so its piezoelectric constants can be far from an undistorted one's. Of two searches for the stress-free polar phase, before any neutral vacancy was added, the less distorted cell was kept, which lay 35% of the way to another phase or variant. The other, at 36%, was 13 meV per formula unit lower in r²SCAN+rVV10. In HSE06 the polar cell would deform if it were wholly free. The polar phase's ions don't respond linearly to fields of ±1 MV/cm in r²SCAN+rVV10, so its linear values may hold only for much smaller ones.", "r²SCAN+rVV10": -2.47, "r²SCAN": -2.09, "PBEsol": -2.68, "LDA": -2.79}], "agreement": {"margin": 0.015, "all methods": {"on_each_member's_sign": {"agree": 3, "disagree": 0}, "on_each_pair's_order": {"agree": 2, "disagree": 1}}, "r²SCAN against r²SCAN+rVV10": {"on_each_member's_sign": {"agree": 3, "disagree": 0}, "on_each_pair's_order": {"agree": 3, "disagree": 0}, "mean_difference": -0.0233, "mean_absolute_difference_as_percent_of_the_mean_size": 14.2, "mean_absolute_difference_in_changes_between_members_as_percent_of_their_mean_size": 76.3}, "PBEsol against r²SCAN+rVV10": {"on_each_member's_sign": {"agree": 3, "disagree": 0}, "on_each_pair's_order": {"agree": 3, "disagree": 0}, "mean_difference": 0.0133, "mean_absolute_difference_as_percent_of_the_mean_size": 7.8, "mean_absolute_difference_in_changes_between_members_as_percent_of_their_mean_size": 43.7}, "LDA against r²SCAN+rVV10": {"on_each_member's_sign": {"agree": 3, "disagree": 0}, "on_each_pair's_order": {"agree": 3, "disagree": 0}, "mean_difference": 0.01, "mean_absolute_difference_as_percent_of_the_mean_size": 11.4, "mean_absolute_difference_in_changes_between_members_as_percent_of_their_mean_size": 72.5}, "HSE06 against r²SCAN+rVV10": {"on_each_member's_sign": {"agree": 2, "disagree": 0}, "on_each_pair's_order": {"agree": 0, "disagree": 1}, "mean_difference": -0.535, "mean_absolute_difference_as_percent_of_the_mean_size": 31.6, "mean_absolute_difference_in_changes_between_members_as_percent_of_their_mean_size": 140.0}}}, {"quantity": "the polar phase's d33 with its plane clamped, in pm/V", "methods_and_checks": ["DFT, for one domain at 0 K, from structures that the learned potential PET-MAD proposed. Each functional has its own relaxations. Signs are for an axis along the polarisation, as counted from the fluorite structure. This quantity wasn't checked against measurements in HfO2 or ZrO2."], "members": [{"member": "Hf0.5Zr0.5O2", "note": "Its own record lists a doubt. Of two searches for the stress-free polar phase, before any neutral vacancy was added, the less distorted cell was kept, which lay 17% of the way to another phase or variant. The other, at 40%, was 10 meV per formula unit lower in r²SCAN+rVV10. The polar phase's softest strain has a modulus of 49 GPa in r²SCAN+rVV10, 37 GPa in r²SCAN, 46 GPa in PBEsol, 54 GPa in LDA and 28 GPa in HSE06, so the constants d that involve it are uncertain.", "r²SCAN+rVV10": -4.55, "r²SCAN": -5.27, "PBEsol": -4.43, "LDA": -4.29, "HSE06": -6.27}, {"member": "HfO2", "note": "Its own record lists a doubt. Of two searches for the stress-free polar phase, before any neutral vacancy was added, the less distorted cell was kept, which lay 10% of the way to another phase or variant. The other, at 33%, was 12 meV per formula unit lower in r²SCAN+rVV10. The polar phase's softest strain has a modulus of 63 GPa in r²SCAN+rVV10, 47 GPa in r²SCAN, 61 GPa in PBEsol, 73 GPa in LDA and 35 GPa in HSE06, so the constants d that involve it are uncertain.", "r²SCAN+rVV10": -4.3, "r²SCAN": -5.11, "PBEsol": -4.13, "LDA": -3.57, "HSE06": -6.32}, {"member": "ZrO2", "note": "In every method the polar cell lies 26 to 39% of the way from the pure phase to the tetragonal phase, so its piezoelectric constants can be far from an undistorted one's. Of two searches for the stress-free polar phase, before any neutral vacancy was added, the less distorted cell was kept, which lay 35% of the way to another phase or variant. The other, at 36%, was 13 meV per formula unit lower in r²SCAN+rVV10. In HSE06 the polar cell would deform if it were wholly free. The polar phase's softest strain has a modulus of 27 GPa in r²SCAN+rVV10, 14 GPa in r²SCAN, 27 GPa in PBEsol and 42 GPa in LDA, so the constants d that involve it are uncertain. The polar phase's ions don't respond linearly to fields of ±1 MV/cm in r²SCAN+rVV10, so its linear values may hold only for much smaller ones.", "r²SCAN+rVV10": -6.86, "r²SCAN": -5.86, "PBEsol": -8.3, "LDA": -7.76}], "agreement": {"margin": 0.05, "all methods": {"on_each_member's_sign": {"agree": 3, "disagree": 0}, "on_each_pair's_order": {"agree": 2, "disagree": 0, "too_close_to_tell": 1}}, "r²SCAN against r²SCAN+rVV10": {"on_each_member's_sign": {"agree": 3, "disagree": 0}, "on_each_pair's_order": {"agree": 3, "disagree": 0}, "mean_difference": -0.177, "mean_absolute_difference_as_percent_of_the_mean_size": 16.1, "mean_absolute_difference_in_changes_between_members_as_percent_of_their_mean_size": 70.7}, "PBEsol against r²SCAN+rVV10": {"on_each_member's_sign": {"agree": 3, "disagree": 0}, "on_each_pair's_order": {"agree": 3, "disagree": 0}, "mean_difference": -0.383, "mean_absolute_difference_as_percent_of_the_mean_size": 11.0, "mean_absolute_difference_in_changes_between_members_as_percent_of_their_mean_size": 62.9}, "LDA against r²SCAN+rVV10": {"on_each_member's_sign": {"agree": 3, "disagree": 0}, "on_each_pair's_order": {"agree": 3, "disagree": 0}, "mean_difference": 0.03, "mean_absolute_difference_as_percent_of_the_mean_size": 12.0, "mean_absolute_difference_in_changes_between_members_as_percent_of_their_mean_size": 63.7}, "HSE06 against r²SCAN+rVV10": {"on_each_member's_sign": {"agree": 2, "disagree": 0}, "on_each_pair's_order": {"agree": 0, "disagree": 0, "too_close_to_tell": 1}, "mean_difference": -1.87, "mean_absolute_difference_as_percent_of_the_mean_size": 42.3, "mean_absolute_difference_in_changes_between_members_as_percent_of_their_mean_size": 120.0}}}, {"quantity": "the tetragonal phase's mean static permittivity", "methods_and_checks": ["DFT, for one domain at 0 K, from structures that the learned potential PET-MAD proposed. Each functional has its own relaxations. Against measurements, the static permittivity of stress-free cells in r²SCAN+rVV10 had errors of −31 to +145% (8 values) in HfO2 and its alloys and −11 to +27% (6 values) in ZrO2 and its alloys."], "members": [{"member": "Hf0.5Zr0.5O2", "note": "In every method the tetragonal cell has distorted with the cell's own period, and only 29 to 54% of the Hf and Zr that could have eight bonds keep them. That can halve its permittivity.", "r²SCAN+rVV10": 35.0, "r²SCAN": 33.1, "PBEsol": 35.8, "LDA": 32.1, "HSE06": 30.9}, {"member": "HfO2", "note": "In every method the tetragonal cell has distorted with the cell's own period, and only 46 to 68% of the Hf and Zr that could have eight bonds keep them. That can halve its permittivity. In r²SCAN+rVV10 the tetragonal cell would deform if it were wholly free, so its permittivity is only that of a held cell. The other methods weren't tested for that.", "PBEsol": 49.5, "LDA": 30.6, "HSE06": 27.7}, {"member": "ZrO2", "note": "In every method the tetragonal cell has distorted with the cell's own period, and only 71 to 75% of the Hf and Zr that could have eight bonds keep them. That can halve its permittivity.", "r²SCAN+rVV10": 35.7, "r²SCAN": 37.7, "PBEsol": 39.2, "LDA": 35.3, "HSE06": 38.6}]}, {"quantity": "the monoclinic phase's mean static permittivity", "methods_and_checks": ["DFT, for one domain at 0 K, from structures that the learned potential PET-MAD proposed. Each functional has its own relaxations. Against measurements, the static permittivity of stress-free cells in r²SCAN+rVV10 had errors of −31 to +145% (8 values) in HfO2 and its alloys and −11 to +27% (6 values) in ZrO2 and its alloys."], "members": [{"member": "Hf0.5Zr0.5O2", "r²SCAN+rVV10": 17.6, "r²SCAN": 18.0, "PBEsol": 18.5, "LDA": 17.5, "HSE06": 17.7}, {"member": "HfO2", "r²SCAN+rVV10": 16.8, "r²SCAN": 17.2, "PBEsol": 17.6, "LDA": 16.8, "HSE06": 16.9}, {"member": "ZrO2", "r²SCAN+rVV10": 18.7, "r²SCAN": 19.1, "PBEsol": 19.5, "LDA": 18.4, "HSE06": 18.6}], "agreement": {"margin": 0.2, "all methods": {"on_each_member's_sign": {"agree": 3, "disagree": 0}, "on_each_pair's_order": {"agree": 3, "disagree": 0}}, "r²SCAN against r²SCAN+rVV10": {"on_each_member's_sign": {"agree": 3, "disagree": 0}, "on_each_pair's_order": {"agree": 3, "disagree": 0}, "mean_difference": 0.4, "mean_absolute_difference_as_percent_of_the_mean_size": 2.3, "mean_absolute_difference_in_changes_between_members_as_percent_of_their_mean_size": 0.0}, "PBEsol against r²SCAN+rVV10": {"on_each_member's_sign": {"agree": 3, "disagree": 0}, "on_each_pair's_order": {"agree": 3, "disagree": 0}, "mean_difference": 0.833, "mean_absolute_difference_as_percent_of_the_mean_size": 4.7, "mean_absolute_difference_in_changes_between_members_as_percent_of_their_mean_size": 5.3}, "LDA against r²SCAN+rVV10": {"on_each_member's_sign": {"agree": 3, "disagree": 0}, "on_each_pair's_order": {"agree": 3, "disagree": 0}, "mean_difference": -0.133, "mean_absolute_difference_as_percent_of_the_mean_size": 0.8, "mean_absolute_difference_in_changes_between_members_as_percent_of_their_mean_size": 15.8}, "HSE06 against r²SCAN+rVV10": {"on_each_member's_sign": {"agree": 3, "disagree": 0}, "on_each_pair's_order": {"agree": 3, "disagree": 0}, "mean_difference": 0.0333, "mean_absolute_difference_as_percent_of_the_mean_size": 0.6, "mean_absolute_difference_in_changes_between_members_as_percent_of_their_mean_size": 10.5}}}]}